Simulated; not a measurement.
{"formula": "ScPd5Zn2", "space_group": "I4/mmm", "property": "optical response and colour of a metal", "method": {"name": "r²SCAN", "program": "dft", "known_error": "In our tests on 21 metals, its reflectance near 633 nm missed the measured one by 4 percentage points in the median, but by 19 to 28 in copper, TiN and AuAl₂, and in an earlier test by 38 in VN."}, "notes": ["The spectrum is that of independent particles, without local fields or spin–orbit coupling. The free electrons' damping isn't calculated, but taken as 0.1 eV. The transitions between bands are smeared by 0.1 eV, and their lifetimes, which would smooth peaks and dips, are left out.", "A reflectance is a flat surface's at normal incidence, and the colour is that of its mirror reflection in daylight. They and ε are means over polarisations. The film is free-standing and has that mean ε, and the sunlight is AM1.5G. The sphere is far smaller than the wavelength, and a value for a range is a mean over photon energy.", "The lowest plasmon is taken as the first energy at which ε₁ rises through zero with an ε₂ under 2, or under 5 if that zero is sharp."], "structure": {"cell": {"a": 4.063, "c": 14.408}, "sites": [["Sc", "2a", 0, 0, 0], ["Pd", "2b", 0, 0, 0.5], ["Pd", "8g", 0, 0.5, 0.1364], ["Zn", "4e", 0, 0, 0.2516]], "relaxed_in": "r²SCAN", "starting_structure": "a calculated one from the Alexandria database"}, "values": {"unscreened_plasma_energy_of_free_electrons_eV": 3.79, "least_unscreened_plasma_energy_over_polarisations_eV": 3.5, "polarisation_of_plasmon_and_onset": "along c", "lowest_plasmon_eV": null, "interband_onset_eV": null, "reflectance_percent": {"450 nm": 61, "550 nm": 53, "633 nm": 52, "650 nm": 53}, "permittivity_at_633_nm": {"ε1": 3.8, "ε2": 22}, "interband_ε2": {"0.5 eV": 61, "0.75 eV": 54, "1 eV": 37, "1.25 eV": 19, "1.5 eV": 20, "2 eV": 21, "3 eV": 14, "5 eV": 6.2}, "colour_CIELAB": {"L*": 78, "a*": 0, "b*": -7, "C*": 7}, "sunlight_absorbed_by_an_opaque_piece_percent": 42, "daylight_through_a_10_nm_film_percent": 19, "width_of_hyperbolic_range_eV": 0.0, "absorption_of_a_small_sphere_in_water_um2_per_um3": {"400 to 700 nm": 12, "700 to 1350 nm": 5.5}, "mean_interband_ε2_from_800_to_2500_nm": 37}, "ground_state": {"method": "r²SCAN", "program": "dft", "energy_above_hull_meV_per_atom": 7, "magnetic_order": "none"}, "notes_on_the_results": {"notes": ["The free electrons' plasma energy is 3.79 eV (3.5 across c and 4.3 along c). The plasmon is given for light polarised along c, where the crystal conducts best. That polarisation's ε₁ first rises through zero at 1.79 eV, but with an ε₂ of 16 that is too damped to count as a plasmon. That polarisation has no plasmon up to 24 eV.", "Up to 8 eV, the mean ε₂ of the transitions between bands has a local peak of 28 at 2.4 eV. For light polarised along c, the ε₂ of the transitions between bands is already over 1 at 0.3 eV, the lowest energy that is looked at, so no onset is given.", "At 633 nm, depending on the polarisation, it reflects 55% across c and 47% along c, a contrast of 7 points by the unrounded values.", "The absorption of a small sphere of it in water has no strong, clear peak between 0.5 and 5 eV, but rises to 85 μm² per μm³ by 5 eV. The sphere's plasmon needs ε₁ near −3.5 and a small ε₂.", "From 1.23 eV to 1.79 eV, ε₁ is negative for one polarisation and positive for another, and that is the widest of several such stretches. But to count as hyperbolic it has to be larger in size than ε₂ in both, and no such range is 0.05 eV wide. Within that stretch it comes nearest at 1.38 eV, where ε is 6.5 + 18i across c and −7.0 + 20i along c."]}, "run_times": {"this_property": ["r²SCAN single point with independent-particle optics (8 atoms, 512 k-points, 131 bands, k·p interpolation between the k-points): 82 s on 4 vCPUs (AMD EPYC)."]}}